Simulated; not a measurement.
{"formula": "ZrIr5Al4", "space_group": "P4/mmm", "property": "Mössbauer parameters", "of": {"nucleus": "193Ir"}, "method": {"name": "r²SCAN", "program": "dft", "known_error": "These runs use's own PAW data, which differ from the ground state's."}, "notes": ["Spin–orbit coupling is left out, which can move the gradients at and beside Ir. In our tests it moved some heavy elements' by next to nothing, and Bi's in Bi₂Se₃ by over half."], "caution": "Some of these results are doubtful; see the notes after them.", "values": {"sites": {"Ir1": {"isomer_shift_mm_per_s": -0.46, "quadrupole_splitting_mm_per_s": -0.15, "Vzz_1e21_V_per_m2": -0.95, "asymmetry": 0, "Vzz_axis": "along c"}, "Ir2": {"isomer_shift_mm_per_s": 0.5, "quadrupole_splitting_mm_per_s": -0.18, "Vzz_1e21_V_per_m2": -1.18, "asymmetry": 0, "Vzz_axis": "along c"}, "Ir3": {"isomer_shift_mm_per_s": -0.48, "quadrupole_splitting_mm_per_s": -0.3, "Vzz_1e21_V_per_m2": -1.92, "asymmetry": 0, "Vzz_axis": "along c"}}, "mean_isomer_shift_mm_per_s": -0.09}, "structure": {"cell": {"a": 2.977, "c": 16.052}, "sites": [["Zr", "1a", 0, 0, 0], ["Ir", "1d", 0.5, 0.5, 0.5], ["Ir", "2h", 0.5, 0.5, 0.123], ["Ir", "2h", 0.5, 0.5, 0.3133], ["Al", "2g", 0, 0, 0.2144], ["Al", "2g", 0, 0, 0.4053]], "relaxed_in": "r²SCAN", "starting_structure": "a calculated one from the Alexandria database"}, "ground_state": {"method": "r²SCAN", "program": "dft", "energy_above_hull_meV_per_atom": 0, "magnetic_order": "none"}, "notes_on_the_results": {"notes": ["The parameters are for atoms at rest. Velocities are for the γ ray of 73 keV. The splitting has the sign of eQVzz, for the ground level's tabulated quadrupole moment Q of +751 mb (Stone, IAEA, INDC(NDS)-0833, 2021). A site's number counts its element's sites in the structure's order.", "At Ir1, a coarser mesh of k-points changes the quadrupole splitting by 0.01 mm/s.", "By Löwdin's projections in the DFT code, Ir1's d orbitals hold 8.19 electrons, and dxy + dx²−y² − (dxz + dyz)/2 − dz² is −0.01, with z along the axis of Vzz; Ir2's d orbitals hold 8.09 electrons, and dxy + dx²−y² − (dxz + dyz)/2 − dz² is −0.06, with z along the axis of Vzz; Ir3's d orbitals hold 8.20 electrons, and dxy + dx²−y² − (dxz + dyz)/2 − dz² is −0.04, with z along the axis of Vzz. These counts move charge from anions to cations, so they compare only between sites with like neighbours, and to about 0.03 electron. A positive imbalance makes Vzz more positive, but uneven p orbitals, which aren't counted, often outweigh it.", "The isomer shift is against Ir metal, from the density at the nucleus by a straight line that is fitted to the measured shifts of 7 sites. So few sites make the known error itself unsure, and five of them are complex ions, which we calculated in salts of our own choice."]}, "run_times": {"this_property": ["r²SCAN single point with electric field gradients (10 atoms, 2,904 k-points): 51 s on 4 vCPUs (Intel Xeon).", "r²SCAN single point with electric field gradients on a coarser k-mesh as a check (10 atoms, 1,350 k-points): 35 s on 4 vCPUs (Intel Xeon).", "r²SCAN single point (10 atoms, 576 k-points): 19 s on 4 vCPUs (AMD EPYC).", "Together these used 7.0 vCPU-minutes."]}}